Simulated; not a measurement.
{"formula": "C10H6BrN3S", "space_group": "P-1", "property": "band gap under pressure", "method": {"name": "r²SCAN+rVV10, from cells of slightly less and more volume with the shape and atoms relaxed, at 0 K", "program": "dft", "known_error": "In our tests of r²SCAN on nine mostly stiff crystals without moments, the gap's dE/d ln V was on average 1.0 eV from the measured one and its dE/dP 7 meV per GPa, though a soft crystal's error per GPa can be many times that."}, "notes": ["Its molecules, chains or layers are only weakly bound to one another, so the modulus, and any slope per GPa, is rough.", "The remaining notes are on the crystal's structure and ground state.", "In a crystal of molecules, the gap in r²SCAN+rVV10 was typically 35 to 45% narrower than by G₀W₀ in our tests."], "caution": "Some of these results are doubtful; see the notes after them.", "values": {"gap_slope_with_pressure_meV_per_GPa": -79.1, "gap_slope_with_log_volume_eV": 0.86, "least_direct_gap_slope_with_log_volume_eV": 0.85, "hydrostatic_bulk_modulus_GPa": 10.9}, "structure": {"cell": {"a": 6.657, "b": 8.08, "c": 9.369, "alpha": 86, "beta": 89.17, "gamma": 76.94}, "sites": [["C", "2i", 0.0061, 0.2907, 0.4595], ["C", "2i", 0.0916, 0.4933, 0.7827], ["C", "2i", 0.1151, 0.4391, 0.2583], ["C", "2i", 0.1414, 0.0899, 0.6714], ["C", "2i", 0.1691, 0.3323, 0.3805], ["C", "2i", 0.2009, 0.6438, 0.5812], ["C", "2i", 0.2524, 0.5324, 0.7025], ["C", "2i", 0.3203, 0.894, 0.863], ["C", "2i", 0.3502, 0.0747, 0.6664], ["C", "2i", 0.4537, 0.9607, 0.7774], ["H", "2i", 0.1239, 0.4077, 0.8782], ["H", "2i", 0.2366, 0.4729, 0.1921], ["H", "2i", 0.3291, 0.2872, 0.4113], ["H", "2i", 0.4126, 0.4792, 0.7299], ["H", "2i", 0.3813, 0.0688, 0.207], ["H", "2i", 0.4291, 0.1434, 0.5897], ["N", "2i", 0.0088, 0.8109, 0.4192], ["N", "2i", 0.211, 0.8073, 0.3898], ["N", "2i", 0.3255, 0.7083, 0.4853], ["S", "2i", 0.0659, 0.9685, 0.813], ["Br", "2i", 0.3888, 0.7347, 0.0188]], "relaxed_in": "r²SCAN+rVV10", "starting_structure": "a measured one from the Crystallography Open Database"}, "ground_state": {"method": "r²SCAN+rVV10", "program": "dft", "energy_above_hull_meV_per_atom": 370, "band_gap_eV": 2.5, "magnetic_order": "none"}, "notes_on_the_results": {"notes": ["With 2% less and more volume (steps of 0.02 in ln V), and the shape and atoms relaxed, the pressure changes by +0.24 and −0.20 GPa, which is a bulk modulus of 10.9 GPa. Each 1% of volume changes a by 0.22%, b by 0.31% and c by 0.48%, and the angles too.", "The r²SCAN+rVV10 gap changes by −18 meV when squeezed and by +17 meV when stretched, so dE/d ln V is 0.86 eV and dE/dP is −79.1 meV per GPa.", "The least direct gap changes by −18 meV when squeezed and by +16 meV when stretched, so its dE/d ln V is 0.85 eV and its dE/dP is −77.7 meV per GPa.", "A slope of under 1 eV in the volume is within the method's error, so even its sign is unsure.", "The remaining notes are on the crystal's structure and ground state.", "Its volume ends 6% smaller than in the measured structure from which it began. The calculation leaves out thermal and zero-point expansion."]}, "run_times": {"this_property": ["r²SCAN+rVV10 relaxation in a fixed cell, 11 runs (42 atoms, 80 k-points): from 17 s (4 steps) to 2.1 min (11 steps) on 16 vCPUs, summing to 12 min.", "r²SCAN+rVV10 single point with band energies, 3 runs (42 atoms, 24 k-points, bands at 47 k-points): 7 to 24 s each on 16 vCPUs, summing to 48 s.", "Together these used 3.5 vCPU-hours."]}}